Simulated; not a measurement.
{"formula": "Ca3SiO5", "space_group": "R3m", "property": "point defect", "of": {"defect": "F on O's site", "site": ["O", "3a", 0, 0, 0.945]}, "method": {"name": "r²SCAN supercell at one k-point, searched from several starting structures in PBEsol, corrected for its size, and set against HSE06's band edges", "program": "VASP 6.6.1, with our DFT code for the band edges and the permittivity, and pydefect 0.10.1 for the correction", "known_error": "Twenty donors' levels were 0.15 eV from measured ones on average, but the seven deeper than 0.1 eV were 0.4 off and the worst 1.4; formation energies were 0.5 eV off for Schottky and Frenkel pairs, nearly all in halides, and a like calculation of neutral oxygen vacancies was 0.8 eV off."}, "notes": ["Charges from +1 to −1 were calculated, in a supercell of 108 atoms whose images lie 11.7 Å apart. There, at one mean-value k-point, away from Γ, VASP relaxed ten defect structures with PBEsol, and then, with r²SCAN, the best at each charge that the defect held. A relaxation stops, often at its first step in the second functional, once it is predicted to gain under 4 meV more in the first or 8 meV in the second, and that gain is counted. One that runs out of steps may have up to 50 meV left. The size correction (after Kumagai and Oba) uses a static permittivity of 8.9 to 10.8 by axis. Of three sites it is on the one that is lowest at a charge of +1, by 0.09 and 1.66 eV in PBEsol. Its other charges were started only there, and on another site its levels may differ. Of the nine sites that O has, only three were calculated.", "The remaining notes are on the crystal's structure and ground state.", "The gap in r²SCAN is typically 20 to 30% too narrow, by our tests."], "caution": "Some of these results are doubtful; see the notes after them.", "structure": {"cell": {"a": 7.118, "c": 25.142}, "sites": [["Ca", "9b", 0.1505, 0.8495, 0], ["Ca", "9b", 0.1663, 0.8337, 0.7769], ["Ca", "9b", 0.1828, 0.8172, 0.5547], ["Si", "3a", 0, 0, 0.2239], ["Si", "3a", 0, 0, 0.4379], ["Si", "3a", 0, 0, 0.6587], ["O", "3a", 0, 0, 0.059], ["O", "3a", 0, 0, 0.1595], ["O", "3a", 0, 0, 0.3721], ["O", "3a", 0, 0, 0.5928], ["O", "3a", 0, 0, 0.8294], ["O", "3a", 0, 0, 0.945], ["O", "9b", 0.1239, 0.8761, 0.6815], ["O", "9b", 0.125, 0.875, 0.4599], ["O", "9b", 0.208, 0.792, 0.9109]], "relaxed_in": "r²SCAN", "starting_structure": "a calculated one from the Materials Project"}, "values": {"host_band_gap_eV": 4.82, "stable_charges": [1, 0], "further_charges_may_be_stable": true, "transition_levels": [{"charges": "+1/0", "above_valence_band_eV": null, "below_conduction_band_eV": null}], "formation_energy_with_fermi_level_at_valence_band_top_eV": {"+1": -3.56, "0": null}, "formation_energy_with_fermi_level_in_mid_gap_eV": -1.14, "growth_for_these_energies": {"favours_the_defect": "most", "chemical_potentials_from_elements_at_0_K_eV": {"F": -5.75, "O": -5.2}, "in_equilibrium_with": ["the phases into which the crystal would decompose, in its place", "solid CaF₂ from the Materials Project", "solid CaSi₂ from the Materials Project"]}}, "ground_state": {"method": "r²SCAN", "program": "our DFT code", "energy_above_hull_meV_per_atom": 52, "magnetic_order": "none"}, "notes_on_the_results": {"notes": ["The perfect crystal gains by a distortion that a defect or a carrier set off in another calculation, so it is probably unstable at 0 K, and these numbers are for the undistorted form.", "Aligned by the mean electrostatic potential, HSE06's valence-band top lies 0.74 eV below r²SCAN's, and its conduction-band bottom 0.28 eV above r²SCAN's, whose gap is 3.80 eV with the supercell's settings. Unless it is said below, a deep level stays put while those edges move, so its depth changes by that edge's shift.", "The level (+1/0) isn't settled: at a charge of 0, the search for a trapped electron found only one that has at most a quarter of its orbital on any one atom, and whose depth this method can't give. Such a carrier can still be a small polaron that one atom shares with its neighbours. By r²SCAN or r²SCAN+rVV10, with the self-interaction taken out, most that we examined had over two thirds of their orbital on seven atoms. It isn't known whether the defect can turn negative.", "At a charge of +1, it has 6 Ca at 2.40 to 2.45 Å and 5 O at 2.65 to 2.85 Å, where O had 6 Ca at 2.31 to 2.34 Å and 5 O at 2.70 to 2.91 Å.", "These energies put the crystal 52 meV per atom above its competing phases of other formulas, so it is taken as level with them, which narrows the chemical potentials' range or fixes them.", "At a charge of −1 the extra electrons spread widely from each of the search's usual starting structures that settled in PBEsol, whose conduction band lies too low. So four distorted starting structures were relaxed again at a k-point where that band lies 0.40 eV higher. None gave a settled structure with those electrons localised in the gap. A DX centre isn't ruled out.", "These further numbers aren't settled. At a charge of 0 the search for a trapped electron found one that is bound by 0.38 eV, but only 21% of it lies on its leading atom. The distortion that traps the electron costs 1.37 eV, so that its light would peak at 3.08 eV.", "These numbers aren't settled, and are only for information. With the Fermi level at the valence-band top, the formation energy came out at 1.19 eV or less at a charge of 0. A bound isn't a run's energy, but that of the next charge with a weakly bound carrier added.", "F₂ and O₂ are taken as no richer than at 1000 K and 1 bar, and all else is at 0 K. With the Fermi level less than 3.56 eV above the valence-band top its energy is below zero, so it would form until it had pushed the Fermi level back. No growth is in equilibrium with so unstable a crystal. Its own atoms' chemical potentials are on average 0.05 eV higher than those that are used, and one element's may be several times that, which would shift the formation energies, but not the levels.", "Only the nearest neighbours are listed, so longer bonds may be left out. HSE06 often makes so wide a gap too narrow, by a few tenths of an eV or, in the widest, by over 2 eV, so levels may lie further from one edge or both than is given, and one just inside the true gap may be missed. The edges' error also passes into the formation energies of charged states, and of those with a shallow or localised carrier.", "The remaining notes are on the crystal's structure and ground state.", "Another structure of this formula, one from the Materials Project in space group P-1, lies 36 meV per atom below the crystal."]}, "run_times": {"this_property": ["Our DFT code, r²SCAN single point (27 atoms, 25 k-points): 12 s on 4 vCPUs (AMD EPYC).", "Our DFT code, HSE06 single point (27 atoms, 16 k-points): 40 s on 16 vCPUs (AMD EPYC).", "Our DFT code, r²SCAN single point with band energies (27 atoms, 4×4×4 k-mesh, bands at 4 k-points): 22 s on 4 vCPUs (AMD EPYC).", "Our DFT code, r²SCAN DFPT Γ-point phonons, permittivity and Born charges with their ground state (27 atoms, 25 k-points, further k-points of its own for the field's response): 68 s on 16 vCPUs (AMD EPYC).", "pydefect, finite-size charge corrections, 12 runs: 2 to 4 s each on 4 vCPUs, summing to 32 s.", "Its runs, timed or not, include those on the perfect crystal, and any on an element, but not those behind its hull of competing phases."]}}